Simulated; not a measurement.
{"formula": "Pb2(BO3)F", "space_group": "P6_3/m", "property": "effective masses", "method": {"name": "r²SCAN without spin–orbit coupling or phonons, as the bare bands' conductivity masses, averaged over each edge's carriers at 300 K", "program": "The DFT code and BoltzTraP2 26.3.1"}, "notes": ["A carrier's mass is the harmonic mean over directions.", "The distance to the next band is the least at one k-point, among the states within 0.1 eV of the edge.", "Spin–orbit coupling on its heavy atoms can change the masses markedly.", "The remaining notes are on the crystal's structure and ground state.", "The gap in r²SCAN is typically 20 to 30% too narrow, by our tests.", "With spin–orbit coupling a gap in r²SCAN is usually too narrow, so it needn't be nearer the real one than the gap without."], "caution": "Some of these results are doubtful; see the notes after them.", "structure": {"cell": {"a": 7.292, "c": 14.668}, "sites": [["Pb", "12i", 0.0118, 0.3252, 0.1065], ["B", "6h", 0.0071, 0.6414, 0.25], ["O", "6h", 0.0014, 0.4489, 0.25], ["O", "12i", 0.0072, 0.7318, 0.1674], ["F", "2b", 0, 0, 0], ["F", "4f", "1/3", "2/3", 0.0705]], "relaxed_in": "r²SCAN", "starting_structure": "a measured one from the Crystallography Open Database"}, "values": {"electron_mass_mₑ": 0.69, "electron_masses_by_direction_mₑ": {"in the ab plane": 1.1, "along c": 0.42}, "electron_density_of_states_mass_mₑ": 1.5, "effective_density_of_conduction_states_at_300_K_per_cm3": 4.4e+19, "conduction_bottom_at": "Γ", "distance_to_the_next_conduction_band_eV": 0.23, "hole_mass_mₑ": 3.0, "hole_masses_by_direction_mₑ": {"in the ab plane": 22, "along c": 1.1}, "hole_density_of_states_mass_mₑ": 11, "effective_density_of_valence_states_at_300_K_per_cm3": 8.9e+20, "valence_top_at": "Γ", "distance_to_the_next_valence_band_eV": 0.0}, "ground_state": {"method": "r²SCAN", "program": "dft", "energy_above_hull_meV_per_atom": 0, "magnetic_order": "none"}, "notes_on_the_results": {"notes": ["Two bands meet at the valence top, to within 5 meV.", "The remaining notes are on the crystal's structure and ground state.", "The ground state's band edges weren't searched for again with spin–orbit coupling, so its gap with that may be too wide."], "on_the_method": {"known_error": "We have no test on bands as narrow as its holes', whose masses depend strongly on the functional, and whose real carriers often hop as small polarons."}}, "run_times": {"this_property": ["r²SCAN single point with band energies, 6 runs (42 atoms, 32 k-points): from 15 s (bands at 16 k-points) to 1.9 min (bands at 320 k-points) on 16 vCPUs (AMD EPYC), summing to 6.6 min.", "BoltzTraP2, band interpolation and Boltzmann transport (42 atoms, 11 bands, 546 irreducible k-points): 14 s on 4 vCPUs (AMD EPYC).", "Together these used 1.8 vCPU-hours."]}}